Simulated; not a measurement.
{"formula": "Rb2Nb6VCl18", "space_group": "R-3", "property": "refractive index and optical absorption", "method": {"name": "r²SCAN+U by independent particles, moved to HSE06's gap, without excitons, local fields, phonons or spin–orbit coupling", "program": "dft", "known_error": "We have no test on magnets, and in our tests on 54 other crystals with direct gaps over 1.2 eV, it missed the refractive index measured below the gap by 3% on average."}, "notes": ["In a magnet one shift for all transitions is crude, and those within an ion's own shell, which colour many such crystals, are missing.", "HSE06 can hold up moments and open a false gap in a compound that is really a metal, as many with one d electron or a mixed valence are.", "The onsets share the error of HSE06's gap. In our tests on 44 magnetic insulators of 3d metals, HSE06 missed the measured gap, mostly an edge of absorption, by 0.7 eV on average, and was usually too wide.", "Coordinates of k are in the reciprocal axes of the conventional cell.", "The remaining notes are on the crystal's structure and ground state.", "In our tests on five chlorides and bromides, the gap in r²SCAN with a U was up to 1.5 eV too narrow.", "r²SCAN+U can choose the wrong magnetic order, or give one to a crystal that really has none."], "caution": "Some of these results are doubtful; see the notes after them.", "values": {"refractive_index_at_long_wavelengths": 2.52, "electronic_permittivity": 6.38, "refractive_index_at_589_nm": 1.95, "refractive_index_at_589_nm_by_polarisation": {"across c": 1.91, "along c": 2.01}, "birefringence_at_long_wavelengths": 0.008, "birefringence_at_589_nm": 0.102, "abbe_number": null, "onset_of_direct_absorption_at_1_per_μm_eV": 1.56, "onset_above_band_gap_eV": 0.01, "onset_of_direct_absorption_at_10_per_μm_eV": 1.61, "direct_absorption_at_589_nm_per_μm": 2.6, "efficiency_of_an_ideal_solar_cell_0.5_μm_thick_by_direct_absorption_percent": 23.5}, "structure": {"cell": {"a": 9.256, "c": 25.409}, "sites": [["Rb", "6c", 0, 0, 0.277], ["Nb", "18f", 0.045, 0.2009, 0.5469], ["V", "3a", 0, 0, 0], ["Cl", "18f", 0.0242, 0.2374, 0.9418], ["Cl", "18f", 0.0471, 0.2469, 0.1672], ["Cl", "18f", 0.0521, 0.2364, 0.3894]], "relaxed_in": "r²SCAN+U (U = 1 eV on V)", "starting_structure": "a calculated one from the Materials Cloud three-dimensional crystals database, as copied in the data set Massive Atomic Diversity"}, "ground_state": {"method": "r²SCAN+U", "program": "dft", "energy_above_hull_meV_per_atom": 0, "magnetic_order": "ferromagnetic", "kind_of_order_is_decided_in_this_method": false}, "notes_on_the_results": {"notes": ["Every transition is moved up by 0.42 eV, which makes the least direct gap 1.56 eV, as in HSE06. That is also its band gap, to within 0.02 eV.", "The transition across r²SCAN+U's least direct gap, at the zone-boundary point k = (0, 0, 1.5), is weak: its Kane energy 2|p|²/m is 0.57 eV, as a mean over polarisations (0.00 across c and 1.7 along c). That is summed over the 2 transitions within about 0.03 eV of the lowest. The first transition at that point whose mean Kane energy is 1 eV or more lies 0.06 eV higher. But absorption is strong just above that gap, so the transition across the least direct gap doesn't describe the edge.", "The polarisations' onsets lie close together: their spread, from where one reaches 1 per μm to where all do, is 0.01 eV.", "Up to 9 eV, the mean ε₂, smoothed, has 7 peaks, of which the lowest in energy and the most prominent are 11 at 1.7 eV, 11 at 3.3 eV, 9.7 at 4.8 eV and 5.3 at 6.6 eV.", "Light of 589 nm lies above the direct gap, so the index there is the real part of a complex one, which we haven't tested and which can change fast with the wavelength. The mean index rises by 1.5558 from 656 to 486 nm, for an Abbe number of 0.6, which doesn't count, since the crystal absorbs at or near those wavelengths.", "Sunlight (AM1.5G) offers 27.3 mA/cm² above the band gap of 1.55 eV, of which a film 500 nm thick on a mirror, with no reflection at its front, absorbs 20.5. With only the radiative loss of a perfect absorber with that gap, a film's efficiency would be 23.5%.", "The remaining notes are on the crystal's structure and ground state.", "The magnetic order is undecided, since the lowest states are too close to rank with confidence. The spins lie 9.3 Å or more apart and hardly couple, so they would be paramagnetic at all but the lowest temperatures."]}, "run_times": {"this_property": ["HSE06 single point with band energies (27 atoms, 16 k-points, bands at 3 k-points, spin-polarised): 99 s on 16 vCPUs (AMD EPYC).", "PBEsol+U single point (27 atoms, 9 k-points, spin-polarised): 15 s on 4 vCPUs (AMD EPYC).", "HSE06 single point (27 atoms, 16 k-points, spin-polarised): 3.2 min on 16 vCPUs (AMD EPYC).", "r²SCAN+U single point with independent-particle optics, 2 runs (27 atoms, 4×4×4 k-mesh, spin-polarised): 71 s (1 k-point for the optics, 75 empty bands) and 52 min (151 empty bands) on 16 vCPUs (AMD EPYC).", "Together these used 16 vCPU-hours."]}}